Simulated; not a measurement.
{"formula": "Bi6O5F8", "space_group": "P1", "property": "band gap", "method": {"name": "HSE06, without phonons or spin–orbit coupling, but for the values that name the coupling", "program": "dft", "known_error": "In our tests on 56 compounds of Tl, Pb or Bi, HSE06 without spin–orbit coupling missed the measured gap by 0.5 eV on average, and was usually too wide."}, "notes": ["The change that spin–orbit coupling makes to the gap is from HSE06 made self-consistent with it.", "In our tests on 16 gaps under 4 eV, HSE06 with the coupling was 0.2 eV narrower than measured on average, and it can be 1 eV narrower in an ionic crystal.", "Coordinates of k are in the reciprocal axes of the conventional cell."], "caution": "The crystal's structure or ground state is in some doubt; see the notes after the results.", "values": {"band_gap_eV": 4.16, "gap_type": "indirect", "valence_top_at": "Γ", "conduction_bottom_at": "zone-boundary point k = (0, 0.5, 0)", "least_direct_gap_eV": 4.24, "least_direct_gap_at": "zone-boundary point k = (0, 0.5, 0)", "band_gap_with_spin_orbit_eV": 3.61, "least_direct_gap_with_spin_orbit_eV": 3.69}, "structure": {"cell": {"a": 3.994, "b": 5.836, "c": 12.158, "alpha": 90.26, "beta": 90.33, "gamma": 90.32}, "sites": [["Bi", "1a", 0, 0, 0], ["Bi", "1a", -0.0636, 0.002, 0.6902], ["Bi", "1a", 0.5147, 0.4517, 0.5007], ["Bi", "1a", 0.5077, 0.412, 0.1665], ["Bi", "1a", 0.4955, 0.4334, 0.8347], ["Bi", "1a", 1.0057, 0.9844, 0.3213], ["O", "1a", 0.0182, 0.2196, 0.8494], ["O", "1a", 0.5117, 0.1954, 0.325], ["O", "1a", 0.5072, 0.1957, 0.0124], ["O", "1a", 0.5336, 0.2704, 0.6702], ["O", "1a", 1.0076, 0.2017, 0.1637], ["F", "1a", 0.0292, 0.6223, 0.7544], ["F", "1a", 0.5211, 0.7909, 0.5968], ["F", "1a", 0.5111, 0.7077, 0.3413], ["F", "1a", 0.4891, 0.6874, 0.0109], ["F", "1a", 0.5526, 0.9042, 0.8131], ["F", "1a", 1.013, 0.6329, 0.4815], ["F", "1a", 1.0054, 0.1807, 0.5001], ["F", "1a", 1.0035, 0.7191, 0.1786]], "relaxed_in": "r²SCAN", "starting_structure": "a calculated one from the Materials Project"}, "ground_state": {"method": "r²SCAN", "program": "dft", "energy_above_hull_meV_per_atom": 44, "band_gap_eV": 3.43, "band_gap_with_spin_orbit_eV": 2.9, "magnetic_order": "none"}, "notes_on_the_results": {"notes": ["The remaining notes are on the crystal's structure and ground state.", "The crystal's relaxation moved far from the starting structure.", "Another structure of this formula, one from the Materials Project in space group P2_1/c, lies 10 meV per atom below the crystal."]}, "run_times": {"this_property": ["HSE06 single point with band energies, 2 runs (19 atoms): 20 s (18 k-points, bands at 3 k-points) and 64 s (24 k-points, bands at 5 k-points) on 16 vCPUs (Intel Xeon).", "HSE06+SOC single point with band energies (19 atoms, 18 k-points, bands at 3 k-points): 3.1 min on 32 vCPUs (Intel Xeon).", "Together these used 2.0 vCPU-hours."]}}